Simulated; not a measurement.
{"formula": "FeVO4·H2O", "space_group": "P-1", "property": "relaxed structure and formation energy", "method": {"name": "r²SCAN+U (U = 2.5 eV on Fe and 1 eV on V)", "program": "dft", "known_error": "On oxides and halides with a U in our tests, it missed measured formation enthalpies by 0.03 eV per atom and volumes by 1% on average. Its competing phases and elements may have used any of our builds. Put on one zero, their energies agreed within 0.13 meV per atom in nine of ten, but about one magnetic run in fifty ended in another state."}, "notes": ["A learned potential took the relaxation's first steps, and DFT finished it. No distortion of lower symmetry was looked for, except any that an order of spins or orbitals brings, so the crystal may be unstable against one.", "The hull is built from a list of measured and predicted phases of these elements, in the same method. Most of those were relaxed by a learned potential and then loosely by DFT, which in a few left the potential's cell as it was.", "The energies of the metals with a U, and of O₂, F₂ and Cl₂, each have a shift that is fitted to measured formation enthalpies.", "The formation energy leaves out zero-point energy, which matters with so much hydrogen.", "A label such as O1 counts that element's sites, in the structure's order.", "The formation energy is relative to Fe's fitted energy, V's fitted energy, O₂'s fitted energy and H₂ molecules.", "Our list of phases has no other structure of this formula, so none was compared.", "Its gap is called direct or indirect in the zone of the magnetic cell, which is twice as large as the crystal's primitive cell and folds its bands.", "In our tests on oxides, the gap in r²SCAN with a U missed measured ones by 0.5 eV on average, and was about as often too wide as too narrow.", "r²SCAN+U can choose the wrong magnetic order, or give one to a crystal that really has none."], "structure": {"cell": {"a": 5.478, "b": 5.654, "c": 6.654, "alpha": 100.65, "beta": 95.08, "gamma": 107.22}, "sites": [["Fe", "2i", 0.1354, 0.2206, 0.2006], ["V", "2i", 0.2407, 0.3772, 0.7454], ["O", "2i", 0.1192, 0.2631, 0.4956], ["O", "2i", 0.1237, 0.1365, 0.8811], ["O", "2i", 0.1456, 0.6334, 0.8353], ["O", "2i", 0.4095, 0.0344, 0.237], ["O", "2i", 0.4276, 0.5294, 0.2221], ["H", "2i", 0.3709, 0.8507, 0.2063], ["H", "2i", 0.4206, 0.8892, 0.8003]], "relaxed_in": "r²SCAN+U (U = 2.5 eV on Fe and 1 eV on V)", "before_relaxation": {"source": "a measured one from the Crystallography Open Database", "space_group": "P-1", "cell": {"a": 5.466, "b": 5.675, "c": 6.61, "alpha": 101.02, "beta": 95.1, "gamma": 107.31}, "sites": [["Fe", "2i", 0.1357, 0.2171, 0.1982], ["V", "2i", 0.2392, 0.3779, 0.7456], ["O", "2i", 0.1141, 0.2601, 0.4945], ["O", "2i", 0.1282, 0.1333, 0.8826], ["O", "2i", 0.1377, 0.6283, 0.837], ["O", "2i", 0.4024, 0.0281, 0.2396], ["O", "2i", 0.4283, 0.5222, 0.2263], ["H", "2i", 0.38, 0.847, 0.212], ["H", "2i", 0.424, 0.897, 0.792]]}}, "values": {"formation_energy_eV_per_atom": -1.754, "energy_above_hull_meV_per_atom": 0, "band_gap_eV": 2.66, "gap_is_direct": false, "least_direct_gap_eV": 2.75, "density_g_per_cm3": 3.28, "volume_Å3_per_atom": 10.62, "magnetic_order": "antiferromagnetic", "kind_of_order_is_decided_in_this_method": true, "net_moment_μB_per_formula_unit": 0.0, "dimensions_of_bonding": 3, "is_polar": false, "nearest_neighbours_Å": {"O–H": 0.97, "V–O": 1.67, "Fe–O": 1.95}, "neighbours": {"Fe": "6 O at 1.95 to 2.09 Å [FeO₆ octahedron, angles 78 to 98°]", "V": "4 O at 1.67 to 1.77 Å [VO₄ tetrahedron]", "O1, O3 and O5": "1 V at 1.67 to 1.72 Å and 1 Fe at 1.95 to 1.97 Å (V–O–Fe 139 to 154°)", "O2": "1 V at 1.77 Å and 2 Fe at 2.04 and 2.08 Å", "O4": "2 H at 0.97 and 0.98 Å (108° apart) and 1 Fe at 2.09 Å", "H1 and H2": "1 O at 0.97 to 0.98 Å, facing 1 O at 1.82 to 1.95 Å (O–H···O 156°)"}, "shortest_distances_of_other_pairs_Å": {"Fe–Fe": 3.19, "Fe–V": 3.36, "V–V": 3.96}, "lowest_mixture_of_other_formulas": [{"formula": "Fe2V4O13", "space_group": "P2_1/c", "share_of_atoms": 0.528, "formation_energy_eV_per_atom": -2.169, "structure_is_from": "the Materials Project"}, {"formula": "H2O", "space_group": "Cmc2_1", "share_of_atoms": 0.25, "formation_energy_eV_per_atom": -1.094, "structure_is_from": "the Materials Project"}, {"formula": "FeO(OH)", "space_group": "Pnma", "share_of_atoms": 0.222, "formation_energy_eV_per_atom": -1.488, "structure_is_from": "the Materials Project"}], "energy_above_that_mixture_meV_per_atom": -6}, "measured": ["Measured at an unlisted temperature: a = 5.466 Å, b = 5.675 Å, c = 6.610 Å, α = 101.02°, β = 95.10° and γ = 107.31° (Schindler and Hawthorne, American Mineralogist 84, 665, 1999; COD 9002153). The relaxed volume is 0.7% larger. In the measured cell, the relaxed fractional coordinates put every atom within 0.08 Å of its measured place.", "Measured: density 3.28 g/cm³ (schubnelite).", "Measured: volume 10.54 Å³/atom (diffraction)."], "notes_on_the_results": {"notes": ["Through its 6 O, Fe shares an edge with 1 Fe, and corners with 5 V. Through its 4 O, V shares corners with 5 Fe.", "Occupations of the d shells' natural orbitals, out of 1 for each spin, with U = 2.5 eV on Fe and 1 eV on V: Fe, majority 0.99 × 4, 0.98 and minority 0.24, 0.23, 0.10, 0.09, 0.08; V, majority 0.36, 0.34, 0.33, 0.30, 0.29 and minority 0.35, 0.34, 0.33, 0.30, 0.28."]}, "run_times": {"relaxation_and_ground_state": ["r²SCAN+U single point, 24 runs (spin-polarised): from 6 s (18 atoms, 64 k-points, light settings) to 30 s (36 atoms, 108 k-points) on 16 vCPUs (AMD EPYC), summing to 4.9 min.", "r²SCAN+U single point (18 atoms, 60 k-points, light settings): 9 s on 4 vCPUs (AMD EPYC).", "r²SCAN+U relaxation, 2 runs (spin-polarised): 16 s (18 atoms, 48 k-points, 7 steps) and 21 s (36 atoms, 32 k-points, 5 steps) on 16 vCPUs (AMD EPYC).", "r²SCAN+U single point with band energies, 3 runs (36 atoms, 108 k-points, spin-polarised): from 34 s (bands at 15 k-points) to 48 s (bands at 108 k-points) on 16 vCPUs (AMD EPYC), summing to 2.1 min.", "Together these used 2.0 vCPU-hours."]}}